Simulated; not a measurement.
{"formula": "Sr4ZnAl", "space_group": "P4/mmm", "property": "electric field gradients and quadrupole couplings", "method": {"name": "r²SCAN", "program": "dft", "known_error": "In our tests on 74 crystals, 83 quadrupole couplings of various elements lay typically 10% from the measured ones, and within 25% four times in five, though small ones can be far off."}, "notes": ["The gradients are for atoms at rest. Vzz is the tensor's principal value of largest size. A coupling is the size of eQVzz/h, for the isotope's tabulated quadrupole moment Q (Stone, IAEA, INDC(NDS)-0833, 2021). A site's number counts its element's sites in the structure's order."], "caution": "Some of these results are doubtful; see the notes after them.", "structure": {"cell": {"a": 3.97, "c": 14.53}, "sites": [["Sr", "2g", 0, 0, 0.3671], ["Sr", "2h", 0.5, 0.5, 0.1283], ["Zn", "1a", 0, 0, 0], ["Al", "1d", 0.5, 0.5, 0.5]], "relaxed_in": "r²SCAN", "starting_structure": "a calculated one from the Alexandria database"}, "values": {"sites": {"Sr1": {"Vzz_1e21_V_per_m2": 0.08, "asymmetry": 0.0, "isotope": "87Sr", "quadrupole_coupling_size_MHz": 0.606, "highest_NQR_line_MHz": 0.101}, "Sr2": {"Vzz_1e21_V_per_m2": 1.05, "asymmetry": 0.0, "isotope": "87Sr", "quadrupole_coupling_size_MHz": 7.76, "highest_NQR_line_MHz": 1.29}, "Zn": {"Vzz_1e21_V_per_m2": 0.31, "asymmetry": 0.0, "isotope": "67Zn", "quadrupole_coupling_size_MHz": 0.927, "highest_NQR_line_MHz": 0.278}, "Al": {"Vzz_1e21_V_per_m2": -1.21, "asymmetry": 0.0, "Vzz_axis": "along c", "isotope": "27Al", "quadrupole_coupling_size_MHz": 4.29, "highest_NQR_line_MHz": 1.29}}}, "ground_state": {"method": "r²SCAN", "program": "dft", "energy_above_hull_meV_per_atom": 38, "magnetic_order": "none"}, "notes_on_the_results": {"notes": ["By Löwdin's projections, Al's p orbital along the axis of Vzz holds 0.89 electrons, and the two across it 0.69 each on average. These counts move charge from anions to cations, so they compare only between sites with like neighbours, and to about 0.03 electron. In our tests an imbalance of under 0.2 electron followed the gradient poorly.", "At Sr1, Sr2 and Zn, a coarser mesh of k-points may change the gradient by up to a quarter, or by 0.04 × 10²¹ V/m² where it is small."]}, "run_times": {"this_property": ["r²SCAN single point with electric field gradients (6 atoms, 1,734 k-points): 10 s on 16 vCPUs (AMD EPYC).", "r²SCAN single point with electric field gradients (6 atoms, 768 k-points): 17 s on 4 vCPUs (AMD EPYC).", "r²SCAN single point (6 atoms, 392 k-points): 16 s on 4 vCPUs (AMD EPYC).", "Together these used 4.9 vCPU-minutes."]}}